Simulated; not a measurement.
{"formula": "NiPSe3", "space_group": "R-3", "property": "one free layer's structure and bands, and the energy to peel it off the crystal", "method": {"name": "r²SCAN+rVV10, with HSE06 for the gap that is marked so", "program": "dft", "known_error": "Layers with moments or a Hubbard U are all but untested against measurement, and in our tests of r²SCAN+rVV10 on others its exfoliation energies lay within the wide scatter of measurements for three crystals and 35% under the one measurement for a fourth, the gaps of 11 monolayers were on average a fifth narrower than tunnelling spectra give on a substrate (which itself narrows them), and the ionisation energies of three dichalcogenides were within 0.15 eV of the usual values on a substrate, so that with the narrow gaps their affinities came out 0.4 to 0.6 eV too large, while wide-gap BN's ionisation energy was 1.5 eV too small. Those tests were all without HSE06."}, "notes": ["The gap is called direct or indirect in the zone of the layer's magnetic cell.", "X lies along the layer's a, and Y along its b.", "Here k is in the reciprocal vectors of the layer's cell.", "The layer's values leave out spin–orbit coupling.", "The free layer keeps the order of spins that it has within the crystal, and no other was tried.", "The crystal's spins or orbitals distort it. The bulk structure given here averages that out, but the layer keeps it, and its strain and contacts are counted from the distorted crystal.", "The shortest contact between the crystal's layers is Se–Se.", "The layer was relaxed with about 14 Å of vacuum between its images, keeping its symmetry, and wasn't tested for distortions or unstable vibrations. Its cell is converged to about 0.3% by its stress, with any steps made between relaxations in fixed cells.", "The space group and the ground state are the bulk crystal's, as are the sizes of the errors in the later notes, though their warnings about the method hold for the layer too.", "The remaining notes are on the crystal's structure and ground state.", "Without a U, the gap in r²SCAN+rVV10 of a compound with moments on an open d shell can be several times too narrow.", "r²SCAN+rVV10 can choose the wrong magnetic order, or give one to a crystal that really has none."], "caution": "Some of these results are doubtful; see the notes after them.", "structure": {"free_layer": {"layer_group_in_its_standard_setting": "p-31m", "cell": {"a": 6.138, "b": 10.629, "gamma": 90.0}, "columns": ["element", "x", "y", "height_Å", "moment_within_its_sphere_μB"], "atoms": [["Ni", 0.0, 0.3333, 0.0, -1.32], ["Ni", 0.0, 0.6669, 0.0, 1.32], ["Ni", 0.5, 0.1669, 0.0, -1.32], ["Ni", 0.5, 0.8333, 0.0, 1.32], ["P", 0.4998, 0.5001, -1.094, 0.0], ["P", 0.9998, 0.0001, -1.094, 0.0], ["P", 0.0002, 0.0001, 1.094, 0.0], ["P", 0.5002, 0.5001, 1.094, 0.0], ["Se", 0.1504, 0.5001, -1.591, 0.0], ["Se", 0.6504, 0.0001, -1.591, 0.0], ["Se", 0.1748, 0.1749, -1.59, -0.07], ["Se", 0.1748, 0.8253, -1.59, 0.07], ["Se", 0.6748, 0.3253, -1.59, -0.07], ["Se", 0.6748, 0.6749, -1.59, 0.07], ["Se", 0.3252, 0.3253, 1.59, -0.07], ["Se", 0.3252, 0.6749, 1.59, 0.07], ["Se", 0.8252, 0.1749, 1.59, -0.07], ["Se", 0.8252, 0.8253, 1.59, 0.07], ["Se", 0.3496, 0.0001, 1.591, 0.0], ["Se", 0.8496, 0.5001, 1.591, 0.0]], "relaxed_in": "r²SCAN+rVV10"}, "bulk_crystal": {"cell": {"a": 6.137, "c": 19.688}, "sites": [["Ni", "6c", 0, 0, 0.1666], ["P", "6c", 0, 0, 0.4443], ["Se", "18f", 0.0002, 0.3502, 0.4194]], "relaxed_in": "r²SCAN+rVV10", "starting_structure": "a calculated one from the Alexandria database"}}, "values": {"exfoliation_energy_meV_per_Å2": 17.9, "exfoliation_energy_meV_per_atom": 59, "layer_band_gap_eV": 1.42, "layer_gap_is_direct": null, "layer_least_direct_gap_eV": 1.49, "layer_least_direct_gap_at": "a point near k = (0.13, 0.47)", "layer_band_gap_hse06_eV": 2.59, "layer_ionisation_energy_eV": 5.79, "layer_electron_affinity_eV": 4.37, "layer_magnetic_order": "antiferromagnetic", "layer_thickness_between_outermost_nuclei_Å": 3.18, "layer_strain_when_freed_percent": 0.0, "layer_spacing_in_the_crystal_Å": 6.56, "shortest_contact_between_layers_Å": 3.92}, "ground_state": {"method": "r²SCAN+rVV10", "program": "dft", "energy_above_hull_meV_per_atom": 0, "magnetic_order": "antiferromagnetic"}, "notes_on_the_results": {"notes": ["The layer's gap comes out indirect, with its valence top at a point near k = (0.22, 0.47) and its conduction bottom at Y, but by under 0.1 eV, too little for the method to settle.", "In HSE06, by the DFT code, at the same positions and without spin–orbit coupling, the layer's gap is 2.59 eV. The crystal's gap in HSE06 is 2.41 eV.", "The cell given is the layer's magnetic one, with 2 times the area of its chemical cell.", "The remaining notes are on the crystal's structure and ground state.", "In its magnetic order, a distortion strains the crystal by up to 0.2%, which is averaged out in the structure that is given."]}, "run_times": {"this_property": ["r²SCAN+rVV10 single point, 9 runs (20 atoms, spin-polarised): from 9 s (12 k-points, cell with vacuum) to 16 s (60 k-points) on 16 vCPUs (AMD EPYC), summing to 2.0 min.", "r²SCAN+rVV10 relaxation in a fixed cell, 3 runs (20 atoms, 12 k-points, spin-polarised, cell with vacuum): from 13 s (4 steps) to 16 s (5 steps) on 16 vCPUs (AMD EPYC), summing to 45 s.", "r²SCAN+rVV10 single point with band energies, 3 runs (20 atoms, 12 k-points, spin-polarised, cell with vacuum): from 45 s (bands at 50 k-points) to 92 s (bands at 60 k-points) on 16 vCPUs (AMD EPYC), summing to 3.0 min.", "HSE06 single point with band energies (20 atoms, 4 k-points, bands at 7 k-points, spin-polarised, cell with vacuum): 4.0 min on 32 vCPUs (Intel Xeon).", "HSE06 single point with band energies (20 atoms, 18 k-points, bands at 7 k-points, spin-polarised): 80 s on 16 vCPUs (AMD EPYC).", "Together these used 4.0 vCPU-hours."]}}